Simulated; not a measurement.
{"formula": "Sr2Pd5Pt5", "space_group": "Pmmm", "property": "relaxed structure and formation energy", "method": {"name": "r²SCAN", "program": "our DFT code", "known_error": "On alloys and other crystals with few anions or none in our tests, it missed measured formation enthalpies by 0.05 eV per atom and volumes by 1.5% on average. Its competing phases and elements may have used any of our builds. Put on one zero, their energies agreed within 0.13 meV per atom in nine of ten, but about one magnetic run in fifty ended in another state."}, "notes": ["A learned potential took the relaxation's first steps, and DFT finished it. No distortion of lower symmetry was looked for, except any that an order of spins or orbitals brings, so the crystal may be unstable against one.", "The values with spin–orbit coupling rest on a further run, with no atom moved. All the others leave it out. In our tests on six compounds, our DFT code and VASP differed by 0.01 eV per atom on average in the coupling's effect on the formation energy.", "The hull is built from a list of measured and predicted phases of these elements, in the same method. Most of those were relaxed by a learned potential and then loosely by DFT, which in a few left the potential's cell as it was.", "In our tests the cohesive energies of 22 transition metals missed by 0.4 eV per atom on average, and a compound carries its elements' errors in proportion.", "The states at the Fermi level are averaged over about 0.1 eV.", "A label such as Sr1 counts that element's sites, in the structure's order.", "The formation energy is relative to fcc Sr (ferromagnetic in r²SCAN, unlike the real metal; the moments lower that metal by about 8 meV per Sr atom), fcc Pd (ferromagnetic in r²SCAN, unlike the real metal; the moments lower that metal by about 10 meV per Pd atom) and fcc Pt.", "Our list of phases has no other structure of this formula, so none was compared."], "values": {"formation_energy_eV_per_atom": -0.537, "energy_above_hull_meV_per_atom": 0, "cohesive_energy_eV_per_atom": 4.91, "band_gap_eV": 0.0, "states_at_fermi_level_per_eV_per_atom": 0.65, "unenhanced_sommerfeld_coefficient_mJ_per_K2_per_mol_of_atoms": 1.52, "density_g_per_cm3": 12.57, "volume_Å3_per_atom": 18.52, "magnetic_order": "none", "formation_energy_with_spin_orbit_eV_per_atom": -0.523, "band_gap_with_spin_orbit_eV": 0.0, "states_at_fermi_level_with_spin_orbit_per_eV_per_atom": 0.65, "dimensions_of_bonding": 3, "is_polar": false, "nearest_neighbours_Å": {"Pt–Pt": 2.68, "Pd–Pt": 2.69, "Pd–Pd": 2.71, "Sr–Pd": 3.11}, "neighbours": {"Sr1": "6 Pd (2 at 3.11 and 4 at 3.12 Å) and 12 Pt (8 at 3.47 and 4 at 3.48 Å)", "Sr2": "10 Pd (6 at 3.12 and 4 at 3.48 Å) and 8 Pt at 3.50 Å", "Pd1": "4 Pd at 2.71 Å, 4 Pt at 2.71 Å and 4 Sr at 3.48 Å [icosahedron]", "Pd2": "4 Pt at 2.69 Å, 5 Pd (2 at 2.71, 2 at 3.11 and 1 at 3.15 Å) and 3 Sr (1 at 3.11 and 2 at 3.12 Å)", "Pd3": "6 Pt (4 at 2.69 and 2 at 2.70 Å), 3 Pd (2 at 3.11 and 1 at 3.13 Å) and 3 Sr at 3.12 Å", "Pt1": "4 Pt at 2.69 Å, 4 Pd at 2.70 Å and 4 Sr at 3.48 Å [icosahedron]", "Pt2": "3 Pt (1 at 2.68, 1 at 2.69 and 1 at 2.71 Å), 5 Pd (4 at 2.69 and 1 at 2.71 Å) and 4 Sr (2 at 3.47 and 2 at 3.50 Å) [icosahedron]"}, "lowest_mixture_of_other_formulas": [{"formula": "SrPd2Pt3", "space_group": "P6/mmm", "share_of_atoms": 0.75, "formation_energy_eV_per_atom": -0.566, "structure_is_from": "OQMD"}, {"formula": "SrPd4Pt", "space_group": "Cmmm", "share_of_atoms": 0.25, "formation_energy_eV_per_atom": -0.443, "structure_is_by_analogy": true}], "energy_above_that_mixture_meV_per_atom": -1}, "structure": {"cell": {"a": 4.402, "b": 5.392, "c": 9.364}, "sites": [["Sr", "1a", 0, 0, 0], ["Sr", "1g", 0, 0.5, 0.5], ["Pd", "1d", 0.5, 0, 0.5], ["Pd", "2q", 0, 0, 0.3316], ["Pd", "2r", 0, 0.5, 0.167], ["Pt", "1f", 0.5, 0.5, 0], ["Pt", "4v", 0.5, 0.2487, 0.248]], "relaxed_in": "r²SCAN", "before_relaxation": {"source": "a calculated one from the Alexandria database", "space_group": "Pmmm", "cell": {"a": 4.446, "b": 5.437, "c": 9.444}, "sites": [["Sr", "1a", 0, 0, 0], ["Sr", "1g", 0, 0.5, 0.5], ["Pd", "1d", 0.5, 0, 0.5], ["Pd", "2q", 0, 0, 0.3307], ["Pd", "2r", 0, 0.5, 0.1668], ["Pt", "1f", 0.5, 0.5, 0], ["Pt", "4v", 0.5, 0.2488, 0.2481]]}}, "notes_on_the_results": {"notes": ["The relaxed crystal is itself among the listed phases, one from Alexandria.", "No lower state came from starting with parallel or opposed spins."]}, "run_times": {"relaxation_and_ground_state": ["The learned potential PET-MAD, first guess at the structure, which DFT may not use (12 atoms): 12 s on 4 vCPUs (AMD EPYC).", "Our DFT code, r²SCAN single point, 10 runs (12 atoms): from 13 s (144 k-points, light settings) to 34 s (144 k-points, spin-polarised, light settings) on 4 vCPUs (AMD EPYC), summing to 3.6 min.", "Our DFT code, r²SCAN single point, 3 runs (24 atoms, spin-polarised, light settings): from 18 s (72 k-points) to 25 s (80 k-points) on 16 vCPUs (AMD EPYC), summing to 67 s.", "Our DFT code, r²SCAN relaxation (12 atoms, 180 k-points, 5 steps): 17 s on 16 vCPUs (AMD EPYC).", "Our DFT code, r²SCAN single point with band energies (12 atoms, 210 k-points, bands at 195 k-points): 19 s on 16 vCPUs (AMD EPYC).", "Our DFT code, r²SCAN single point with density of states (12 atoms, 108 k-points, 864-point k-mesh for the density of states): 18 s on 16 vCPUs (AMD EPYC).", "Our DFT code, r²SCAN+SOC single point with density of states (12 atoms, 108 k-points, 864-point k-mesh for the density of states): 55 s on 16 vCPUs (AMD EPYC).", "Together these used 62 vCPU-minutes."]}}